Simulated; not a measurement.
{"step": "Al(EtCp)Cl2* → AlCl2* + (EtCp)*", "abbreviations": {"EtCp": "ethylcyclopentadienyl, C7H9"}, "face": "NiAl(100)", "about": "Part of a network of reactions for the thermal atomic layer deposition of NiAl on itself. The slab was cut from the crystal at rev-vdW-DF2's lattice (a = 2.881 Å), and is 8.6 Å thick, with its lowest 57% of atoms held and Al outermost. In rev-vdW-DF2 its surface energy is 26% above that of the lowest face that was tried, (110), at chemical potentials midway between those of the film's equilibria with its two neighbouring solids. In rev-vdW-DF2's tests of this slab with Cl, CO and an adatom, a finer k-mesh than the energies' moved an energy of adsorption by up to 0.02 eV (1.4%), a wider cell (where the site was the same) by 0.007 eV (0.4%), and more held layers by 0.03 eV (1.9%), where the percentages are of those energies' mean size.", "method": "Plane-wave PAW DFT in our DFT code. rev-vdW-DF2 made the structures and vibrations, from starts that learned potentials proposed, and r²SCAN+rVV10, optB88-vdW and RPBE are single points on those structures. optB88-vdW is close kin to rev-vdW-DF2, so their agreement shows little, and RPBE has no dispersion, so it binds large fragments too weakly. A star marks what is adsorbed. Each fragment is alone in its cell on a clean face, where a film that grows is crowded and rough. Energies are electronic, with no zero-point energy unless they say so. The slab is Al72Ni54, with its lowest 72 atoms held, in a cell of 1.49 nm² by 27.5 Å, with a dipole correction. Its k-mesh is 2×2 shifted for structures and 3×3 shifted for energies, which are extrapolated from a Gaussian smearing of 0.2 eV. Each energy had a search for lower electronic states. rev-vdW-DF2's also tested for a magnet, and the other methods have spin only where it found one. Wavenumbers are with the slab held still, so by the reduced mass the stretch of a bond to one of its atoms is too low, by up to about half where that atom is much the lighter. Reactants and products are each at their lowest found, and apart, from runs that aren't among those timed here. Free molecules and solids were relaxed in rev-vdW-DF2 too, in cells and meshes of their own, and each method has one cutoff for them and the slab. Atoms count as bonded within 1.22 times the sum of their covalent radii plus 0.1 Å, and hollows of different stacking aren't told apart.", "search": "The learned potential PET-MAD began 32 scans, and refined the lowest, which it also tried at 24 other places. Another learned potential climbed from 32 copies of the lowest tops. DFT tried 2 of the lowest paths, and a lower one may exist. Moves between sites and conformers are taken to be faster than the step. One calculator jumped between all these structures, which is the likely cause of any warning on its trajectory's energy.", "known_errors": ["Against 15 barriers of small molecules on Ru, Rh, Ir and NiAl, derived from measurements (three are those of functionals that match molecular beams, one of them RPBE), the mean absolute error was 0.41 eV (46% of the mean size) in rev-vdW-DF2, 0.50 (55%) in r²SCAN+rVV10, 0.35 (39%) in optB88-vdW and 0.16 (18%) in RPBE. On average rev-vdW-DF2 put the 7 from the gas 0.56 eV (77%) too low, the 5 splittings on the surface 0.29 eV (31%) too low and the 3 recombinations 0.28 eV (22%) too high. In rev-vdW-DF2, 29 differences between them of over 0.2 eV (0.87 on average) were 58% off, and 86% had the right sign. So rev-vdW-DF2 missed our pass mark (0.2 eV and 25%, with differences under 50% off and 85% right in sign). RPBE met it. Trends between faces are barely tested. No measured case had a halogen, a precursor or a large ligand, or was on Mo or a silicide.", "In all 26 whole reactions that were checked against tabulated enthalpies (of metal halides, carbonyls and RuO₄), all four methods put the way from the gaseous precursor to the film too far uphill, by a mean 1.6 to 1.9 eV a molecule (47% to 57% of the mean size). Their spread doesn't show this error, and how it's shared among the steps is unknown.", "A random 162 steps were searched again on PET-MAD alone, about three times as hard and from another seed. In rev-vdW-DF2 its top was over 0.1 eV lower (about 14% of a typical barrier) in 24, and that much higher in 11. Only 10 of the lower ones were converged saddles that lead to the products, and those were at most 0.5 eV lower.", "As a test of the program alone, VASP made r²SCAN+rVV10 single points on the same structures for 1099 steps of smaller fragments without spin. Its barriers differed from our DFT code's by a mean 0.004 eV (0.6% of their mean size), and by at most 0.03."], "outcome": "The top is a saddle that was converged on DFT's forces, with a negative curvature along its mode. DFT relaxations from its two sides gave the structures before and after it. Those could stop at 0.05 eV/Å, so either may be a shelf and no true minimum.", "top_above_the_reactants_eV": {"rev-vdW-DF2": 0.04, "r²SCAN+rVV10": 0.09, "optB88-vdW": 0.04, "RPBE": 0.02, "range": "0.07 eV, of values near zero (0.05 eV without RPBE)"}, "top_above_the_free_molecule_eV": {"rev-vdW-DF2": -3.28, "r²SCAN+rVV10": -3.43, "optB88-vdW": -3.35, "RPBE": -1.59, "range": "1.84 eV, 63% of their mean size (0.15 eV without RPBE)", "signs": "agree"}, "reaction_energy_eV": {"rev-vdW-DF2": -0.43, "r²SCAN+rVV10": -0.3, "optB88-vdW": -0.47, "RPBE": -0.63, "range": "0.33 eV, 72% of their mean size (0.17 eV without RPBE)", "signs": "agree"}, "rates": {"about": "By transition-state theory, at kT/h over the highest in free energy of the top and the two sides, with no tunnelling, diffusion or count of equivalent paths. Where two fragments meet, a constant is per site, and is to be multiplied by both coverages. The adsorbate's atoms vibrate harmonically on a rigid slab, with imaginary modes and those under 50 cm⁻¹ raised to that, which understates the entropy of what is loosely bound.", "°C": [200, 300, 400], "forward": {"rev-vdW-DF2_zero_point_change_to_the_top_eV": -0.01, "rev-vdW-DF2_prefactor_over_the_top_at_300_°C_per_s": "4.1e+12", "log10_rate_constant_per_s": {"rev-vdW-DF2": [12.3, 12.4, 12.4], "r²SCAN+rVV10": [11.8, 11.9, 12.0], "optB88-vdW": [12.3, 12.4, 12.4], "RPBE": [12.5, 12.5, 12.6], "range": [0.7, 0.6, 0.6], "range_without_RPBE": [0.5, 0.5, 0.4]}}, "backward": {"rev-vdW-DF2_zero_point_change_to_the_top_eV": 0.0, "rev-vdW-DF2_prefactor_over_the_top_at_300_°C_per_s": "1.7e+12", "log10_rate_constant_per_s": {"rev-vdW-DF2": [7.2, 8.1, 8.7], "r²SCAN+rVV10": [8.1, 8.8, 9.3], "optB88-vdW": [6.8, 7.8, 8.4], "RPBE": [5.3, 6.5, 7.4], "range": [2.8, 2.3, 1.9], "range_without_RPBE": [1.3, 1.0, 0.9]}}, "from_the_gas": {"about": "Of an ideal gas that is trapped at every collision, and then either leaves or takes this step, on 15 sites a nm².", "collisions_per_site_and_s_at_10_Pa": [5800.0, 5300.0, 4900.0], "log10_chance_per_collision": {"rev-vdW-DF2": [0.0, 0.0, 0.0], "r²SCAN+rVV10": [0.0, 0.0, 0.0], "optB88-vdW": [0.0, 0.0, 0.0], "RPBE": [0.0, 0.0, 0.0], "range": [0.0, 0.0, 0.0], "range_without_RPBE": [0.0, 0.0, 0.0]}}}, "in_rev-vdW-DF2": {"apart": {"Al(EtCp)Cl2*": "Al to 2 Al; C to 1 Al (×4); Cl to 1 Al", "AlCl2*": "Al to 2 Al; Cl to 1 Al", "(EtCp)*": "C to 1 Al (×4)"}, "along_the_path": {"before": {"eV_against_the_top_on_the_structures_mesh": -0.03, "parting_Al1–C12_Å": 2.35, "bonded": "Al to 2 Al; C to 1 Al (×4); Cl to 1 Al"}, "top": {"eV_against_the_top_on_the_structures_mesh": 0.0, "parting_Al1–C12_Å": 2.67, "bonded": "Al to 2 Al; C to 1 Al (×4); Cl to 1 Al"}, "after": {"eV_against_the_top_on_the_structures_mesh": -0.38, "parting_Al1–C12_Å": 3.88, "bonded": "Al to 2 Al; C to 1 Al (×4); Cl to 1 Al"}}, "at_the_top": {"bonds_to_the_slab_Å": {"Al1–Al(s)": [2.56, 2.87], "C10–Al(s)": [2.1], "C12–Al(s)": [2.1], "C14–Al(s)": [2.04], "C16–Al(s)": [2.34], "Cl18–Al(s)": [2.36]}, "own_bonds_Å": {"C2–C6": 1.52, "C6–C9": 1.49, "C9–C10": 1.46, "C10–C12": 1.55, "C12–C14": 1.59, "C9–C16": 1.4, "C14–C16": 1.52, "Al1–Cl18": 2.36, "Al1–Cl19": 2.14}, "bader_charge_e": -2.81, "bader_charges_e": {"Al1": 0.99, "C2": 0.02, "C6": 0.03, "C9": -0.05, "C10": -0.53, "C12": -0.67, "C14": -0.57, "C16": -0.36, "Cl18": -0.89, "Cl19": -0.81}, "work_function_eV": {"clean": 4.24, "with_it": 4.23}, "largest_move_of_a_slab_atom_Å": 0.1, "wavenumbers_cm-1": "72i 58 64 69 82 84 99 128 145 169 172 201 206 233 295 306 318 408 448 482 531 566 592 688 741 765 786 860 879 920 956 983 993 1036 1047 1090 1107 1145 1190 1213 1234 1268 1348 1365 1375 1440 1445 1462 2809 2848 2918 2923 2926 2987 2990 3020 3063", "structure_Å": "Al1 0.00 0.00 2.15; C2 7.07 0.63 3.53; H3 7.71 1.40 4.00; H4 7.64 0.22 2.68; H5 6.92 -0.18 4.26; C6 5.74 1.24 3.09; H7 5.21 1.67 3.96; H8 5.92 2.11 2.42; C9 4.78 0.31 2.43; C10 3.45 0.74 2.00; H11 3.01 1.57 2.58; C12 2.60 -0.55 1.90; H13 2.05 -0.67 2.86; C14 3.65 -1.74 1.86; H15 3.42 -2.49 2.64; C16 4.97 -1.05 2.17; H17 5.82 -1.60 2.58; Cl18 -0.27 -2.33 2.32; Cl19 0.02 0.58 4.21; Al(s) -0.29 1.40 0.02; Al(s) 1.77 -0.59 -0.03; Al(s) 3.73 1.44 0.03; Al(s) 3.74 -2.63 0.03; Al(s) 5.79 -0.62 0.03; Al(s) -0.27 -2.64 -0.02"}}, "notes": ["Whatever has over nine atoms other than H is in a wider cell than the rest. Each energy is taken against its own cell's clean slab.", "No barrier was sought between the gas and its adsorbed state."], "doubts": ["Some of these results are doubtful; see the notes after them."], "notes_on_the_results": {"doubts": ["Al(EtCp)Cl2* has a ring that lies on the slab, and holds its Al by only one carbon, so it's well on the way to splitting."]}, "run_times": ["a search for a fragment's poses with the learned potential PET-MAD (145 atoms): 1,385 s on 16 vCPUs (AMD EPYC).", "a search for a step's saddles with the learned potential PET-MAD (145 atoms): 1,295 s on 16 vCPUs (AMD EPYC).", "rev-vdW-DF2 search for a saddle and its ends in our DFT code, with the learned potential PET-MAD choosing the steps (145 atoms): 949 s on 16 vCPUs (AMD EPYC).", "rev-vdW-DF2 relaxation of a slab in our DFT code (126 atoms): 69 s on 16 vCPUs (Intel Xeon).", "rev-vdW-DF2 single point on a slab in our DFT code, with a search for lower electronic states, 3 runs (126 to 145 atoms): 41 to 721 s each on 16 vCPUs (AMD EPYC).", "r²SCAN+rVV10 single point on a slab in our DFT code, with a search for lower electronic states, 2 runs (126 to 145 atoms): 311 to 578 s each on 16 vCPUs (Intel Xeon).", "optB88-vdW single point on a slab in our DFT code, with a search for lower electronic states, 2 runs (126 to 145 atoms): 100 to 259 s each on 16 vCPUs (AMD EPYC, Intel Xeon).", "RPBE single point on a slab in our DFT code, with a search for lower electronic states, 2 runs (126 to 145 atoms): 196 to 203 s each on 16 vCPUs (Intel Xeon).", "searches for saddles and their ends with a learned potential, and not DFT (145 atoms): 27 s on one shared H100.", "rev-vdW-DF2 force constants of an adsorbate by finite differences in our DFT code, 4 runs (145 atoms): 705 to 1,698 s each on 16 vCPUs (AMD EPYC, Intel Xeon)."]}